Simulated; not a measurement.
{"material": "amorphous Si₈₄Al₁₆ oxynitride with 60% N", "family": "silicate glasses and oxynitrides", "design": {"base": "Si", "second": "Al", "second_percent": 16, "third": null, "third_percent": 0, "fourth": null, "fourth_percent": 0, "nitrogen": 60}, "nominal_atomic_percent": {"Al": 6.46, "N": 35.78, "O": 23.85, "Si": 33.91}, "method": "One cell of this glass, which learned potentials quenched from the melt and DFT then relaxed. One cell's values scatter about the glass's. Springs kept the hot anions from pairing. So fast a quench leaves more disorder than a real glass has, and the composition may really crystallise or unmix. VASP then calculated the cells in r²SCAN+rVV10 at one k-point, without spin. A cell counts as relaxed if no force is over 0.15 eV/Å. A learned potential proposes how the ions follow a strain or a field, and directions in which it slides are pinned. That can leave one cell's modulus a fifth too high. The moduli are Voigt's averages, an upper bound. Neighbours are counted within 1.32 times the cation's usual distance to its three nearest anions, and their means are over the cations. The mean bond length averages each kind of bond's median. The formation energy is from the elements' crystals and molecules, whose runs had their own cutoff and k-meshes, with no correction. The electrons' responses are plain r²SCAN's. The spectrum is of independent electrons on a finer mesh, with the empty bands raised by HSE06's shift. Tauc's line is fitted where α is 30,000 to 200,000 per cm, and no gap is given where it ends well below the cells' lowest transitions. The index is at 633 nm, from ε∞ in a finite field, with that spectrum's dispersion.", "check_against_measurements": {"summary": "Against measurements on dense films and bulk glasses of oxides and oxynitrides, this method's mean error, and its root-mean-square error in a change, were: density 1% low and 5% (45 cases); Young's modulus 18% low and 21% (29 cases); index 1% high and 3% (34 cases); dielectric constant κ 3% low and 37% (76 cases); Tauc gap 13% low and 23% (31 cases, and 1 with no value). Over amorphous materials of all sorts, they were 1% high and 2% for 50 bond lengths, and 1% high and 13% for 53 coordination numbers. No formation energy or thermal conductivity was compared.", "properties": {"density": {"bar": "met", "least_change_taken_as_resolved": "12%"}, "Young's modulus": {"bar": "missed, with an error in a change of 21% (23% among films), against a bar of 11% and 64% for predicting no change", "least_change_taken_as_resolved": "26%"}, "refractive index": {"bar": "missed, with an error in a change of 4.1% among films, against a bar of 3.5% and 19% for predicting no change", "least_change_taken_as_resolved": "7%"}, "dielectric constant κ": {"bar": "missed, with an error in a change of 37% (45% among films), against a bar of 15% and 90% for predicting no change", "least_change_taken_as_resolved": "45%"}, "Tauc gap": {"bar": "missed, with an error in a change of 23%, against a bar of 9% and 39% for predicting no change", "least_change_taken_as_resolved": "26%"}, "mean bond length": {"bar": "missed, with an error in a change of 2.7% among films, against a bar of 2% and 22% for predicting no change", "least_change_taken_as_resolved": "4%"}, "mean coordination number": {"bar": "missed, with an error in a change of 13% (15% among films), against a bar of 10% and 69% for predicting no change", "least_change_taken_as_resolved": "17%"}}}, "atoms_in_the_cell": {"Al": 7, "N": 35, "O": 24, "Si": 33}, "density_g_per_cm3": 2.872, "youngs_modulus_gpa": 184.631, "mean_coordination": 4.025, "mean_bond_length_angstrom": 1.733, "formation_energy_ev_per_atom": -1.778, "static_dielectric_constant": 7.25, "refractive_index": 1.844, "tauc_gap_ev": 5.116, "bulk_modulus_gpa": 120.166, "shear_modulus_gpa": 74.213, "electronic_dielectric_constant": 3.323, "hse06_gap_between_levels_at_gamma_ev": 4.484, "failures": [], "structure_from_the_learned_potential": {"cubic_cell_side_angstrom": 10.514, "positions_angstrom": {"Al": [[0.191, 4.87, 0.552], [5.332, 2.921, 8.845], [1.071, 4.975, 3.815], [1.785, 9.608, 1.502], [7.964, 2.626, 0.087], [7.311, 6.3, 2.649], [4.975, 3.043, 0.712]], "N": [[3.514, 7.962, 8.199], [4.334, 5.14, 4.657], [7.942, 6.094, 9.339], [8.267, 0.083, 7.745], [1.18, 3.238, 8.277], [5.295, 9.677, 4.439], [8.664, 8.781, 10.442], [1.128, 1.386, 4.751], [5.038, 3.437, 2.509], [0.875, 3.994, 5.391], [6.583, 8.065, 7.732], [10.198, 6.774, 0.235], [5.081, 1.585, 10.115], [8.058, 8.91, 5.491], [4.176, 7.546, 5.785], [6.413, 7.155, 4.005], [10.437, 9.544, 1.516], [2.702, 10.105, 3.023], [7.641, 4.537, 3.103], [2.306, 3.639, 3.326], [9.541, 2.589, 6.538], [1.698, 5.517, 9.911], [1.99, 10.445, 7.913], [2.821, 0.006, 0.233], [0.297, 9.266, 4.468], [7.799, 9.676, 3.126], [1.707, 6.73, 3.811], [2.168, 7.799, 1.156], [1.421, 7.573, 6.67], [0.186, 0.731, 9.903], [5.347, 10.32, 1.749], [9.271, 7.83, 7.824], [8.135, 0.878, 0.772], [2.989, 5.203, 7.271], [6.456, 3.734, 10.254]], "O": [[4.079, 7.799, 3.104], [10.028, 6.765, 5.307], [0.725, 3.204, 0.311], [2.77, 9.8, 5.535], [9.663, 2.835, 3.559], [5.191, 9.407, 9.736], [8.793, 7.234, 2.459], [9.049, 0.77, 4.812], [5.568, 5.879, 8.972], [10.459, 4.977, 2.431], [3.466, 5.585, 2.088], [3.331, 2.822, 5.713], [8.967, 3.833, 0.943], [3.764, 3.709, 9.506], [7.092, 2.608, 7.604], [4.911, 9.955, 7.113], [5.125, 3.741, 7.13], [9.081, 2.527, 9.112], [10.215, 5.287, 7.473], [6.414, 6.176, 1.147], [7.125, 5.31, 6.783], [1.146, 8.31, 9.265], [6.998, 1.813, 2.875], [6.506, 3.195, 5.035]], "Si": [[10.26, 6.803, 6.929], [6.674, 3.769, 6.508], [5.077, 8.793, 8.272], [4.584, 0.093, 0.151], [0.807, 7.682, 4.865], [1.388, 7.099, 10.346], [9.434, 10.337, 0.294], [1.707, 10.335, 4.406], [3.109, 6.876, 6.96], [9.124, 3.986, 2.578], [7.095, 0.368, 2.088], [6.838, 6.398, 8.039], [4.837, 6.806, 4.421], [8.527, 1.674, 7.647], [9.019, 7.397, 9.509], [2.003, 8.811, 7.944], [9.524, 8.075, 1.313], [3.789, 4.363, 3.131], [4.293, 9.322, 5.765], [10.018, 2.027, 4.939], [3.886, 4.283, 6.139], [2.431, 4.43, 8.854], [4.36, 9.668, 2.995], [6.525, 3.276, 3.377], [1.998, 2.829, 4.767], [2.753, 6.995, 2.47], [6.833, 8.795, 4.288], [6.604, 5.467, 10.254], [1.744, 0.184, 9.497], [9.081, 9.754, 4.385], [0.244, 2.419, 9.532], [8.042, 9.033, 7.22], [0.21, 3.806, 6.943]]}}, "structure_relaxed_by_dft": {"cubic_cell_side_angstrom": 10.478, "positions_angstrom": {"Al": [[0.192, 4.863, 0.572], [5.365, 2.874, 8.793], [1.068, 4.966, 3.815], [1.78, 9.602, 1.485], [7.919, 2.627, 0.098], [7.292, 6.288, 2.64], [4.895, 3.051, 0.655]], "N": [[3.492, 7.931, 8.182], [4.326, 5.114, 4.638], [7.915, 6.059, 9.301], [8.255, 0.075, 7.756], [1.187, 3.221, 8.274], [5.281, 9.656, 4.439], [8.624, 8.752, 10.404], [1.116, 1.378, 4.731], [5.015, 3.419, 2.468], [0.877, 3.972, 5.382], [6.559, 8.032, 7.698], [10.165, 6.751, 0.243], [5.115, 1.557, 10.063], [8.028, 8.883, 5.477], [4.164, 7.517, 5.771], [6.393, 7.133, 3.991], [10.408, 9.522, 1.5], [2.695, 10.091, 3.009], [7.608, 4.53, 3.111], [2.295, 3.63, 3.303], [9.502, 2.588, 6.521], [1.707, 5.493, 9.903], [1.953, 10.41, 7.854], [2.823, 0.027, 0.206], [0.287, 9.233, 4.45], [7.773, 9.645, 3.109], [1.716, 6.715, 3.793], [2.184, 7.799, 1.137], [1.408, 7.541, 6.641], [0.19, 0.736, 9.858], [5.334, 10.275, 1.746], [9.231, 7.797, 7.794], [8.109, 0.882, 0.755], [2.98, 5.173, 7.261], [6.425, 3.728, 10.211]], "O": [[4.072, 7.797, 3.09], [9.983, 6.723, 5.274], [0.714, 3.192, 0.347], [2.751, 9.748, 5.513], [9.626, 2.814, 3.531], [5.188, 9.328, 9.735], [8.777, 7.211, 2.464], [9.003, 0.77, 4.808], [5.533, 5.875, 8.939], [10.42, 4.975, 2.441], [3.471, 5.582, 2.072], [3.325, 2.796, 5.688], [8.927, 3.846, 0.938], [3.771, 3.674, 9.518], [7.048, 2.581, 7.586], [4.88, 9.922, 7.116], [5.106, 3.723, 7.115], [9.045, 2.533, 9.085], [10.195, 5.267, 7.464], [6.386, 6.179, 1.141], [7.094, 5.284, 6.747], [1.119, 8.278, 9.226], [6.983, 1.805, 2.847], [6.474, 3.151, 5.009]], "Si": [[10.216, 6.774, 6.9], [6.647, 3.743, 6.471], [5.06, 8.742, 8.261], [4.591, 0.083, 0.148], [0.798, 7.653, 4.84], [1.387, 7.079, 10.315], [9.4, 10.309, 0.274], [1.694, 10.298, 4.388], [3.1, 6.844, 6.942], [9.085, 3.984, 2.576], [7.07, 0.36, 2.063], [6.816, 6.372, 8.003], [4.826, 6.778, 4.415], [8.501, 1.668, 7.631], [8.982, 7.367, 9.478], [1.983, 8.779, 7.91], [9.493, 8.057, 1.311], [3.778, 4.344, 3.105], [4.278, 9.293, 5.758], [9.978, 2.022, 4.921], [3.87, 4.263, 6.115], [2.441, 4.406, 8.85], [4.347, 9.636, 2.995], [6.494, 3.259, 3.347], [1.995, 2.813, 4.738], [2.753, 6.988, 2.448], [6.808, 8.77, 4.273], [6.572, 5.452, 10.219], [1.747, 0.203, 9.437], [9.044, 9.723, 4.368], [0.236, 2.423, 9.52], [8.012, 9.001, 7.199], [0.22, 3.786, 6.935]]}}, "run_times": ["melt and quench on the learned potential PET-MAD-S 1.6 (with VASP's single points, to correct its pressure), 6 runs (97 to 104 atoms): 4,328 to 9,975 s each on 4 vCPUs (AMD EPYC, Intel Xeon).", "r²SCAN+rVV10 relaxation in VASP, 6 runs (97 to 104 atoms): 237 to 324 s each on 16 vCPUs (AMD EPYC, Intel Xeon).", "r²SCAN response to a field in VASP, 4 runs (99 to 104 atoms): 516 to 1,308 s each on 16 vCPUs (AMD EPYC, Intel Xeon).", "r²SCAN+rVV10 force constants in VASP, 4 runs (99 to 104 atoms): 368 to 722 s each on 16 vCPUs (AMD EPYC).", "r²SCAN+rVV10 elastic constants in VASP, 6 runs (97 to 104 atoms): 475 to 912 s each on 16 vCPUs (AMD EPYC, Intel Xeon).", "HSE06 levels in VASP, 4 runs (99 to 104 atoms): 88 to 159 s each on 16 vCPUs (AMD EPYC, Intel Xeon).", "r²SCAN optical spectrum in VASP, 4 runs (99 to 104 atoms): 246 to 602 s each on 16 vCPUs (AMD EPYC, Intel Xeon)."]}